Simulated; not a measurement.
{"series": "Ga on the Si site of amorphous SiO₂ in a stack of SiO₂ on GaN(1-100), by its depth at interface 2, GaN(1-100) under SiO₂", "what_changes": "its depth, and with it the local bonds and strain, and the potential of any built-in field, which in a glass is an accident of this small cell", "about": "These values are gathered from the members' own records, and the series may have further members that aren't given here. A pair of members is compared in the methods that have both. The methods disagree on it if two put it in opposite orders, each by more than any stated margin, and it's otherwise too close to tell if one is within that margin. Signs are counted likewise. A percentage is null where the mean size is within the margin. Agreement between methods doesn't show that they're right.", "quantities": [{"quantity": "the level 0/−1, in eV over the valence edge of GaN", "methods_and_checks": ["Plane-wave PAW DFT, with waves that fade out about a cutoff of 510 eV and end at 561, the one k-point (¼, ¼, ¼) and 0.01 eV of Gaussian smearing. The meta-GGA r²SCAN and the screened hybrid HSE06 each relaxed all the atoms, at a fixed lattice. Each cell is a periodic stack of 200 to 350 atoms or so, and a charge's images are corrected for in a model of layered dielectrics. Each charge has the lowest form that a search found near that site with the charge kept at the defect. Where a level lies outside the stack's gap, one of its charges is only metastable, and may lie several eV over a form that gives its carrier to the bands. A layer's band edges are calculated apart, in the same functional on a k-mesh, and lined up by the potential at its inner atoms. They are the bulk material's, and lack a thin layer's confinement, though a monolayer's are those of the lone sheet. A crystal's have r²SCAN's shift from spin–orbit coupling, which nothing else has, and a glass's lie in the tails of its bands. Against 10 measured levels of dangling bonds at Si and SiC under SiO₂, HSE06 was 0.58 eV off on average (28% of the gap). That failed our check, as it did no better between like cases than predicting no change. On Si its +1/0 levels were on average 0.31 eV too low (28%), and its 0/−1 levels 0.13 eV too high (12%). On SiC those of a C adatom over a second-layer C, which may not be the measured centre, were 2.01 eV too high (62%). On the hollow site, which was tried afterwards, its +1/0 level was 0.43 eV too low (13%), and its 0/−1 level 0.92 eV too high (28%). Against 46 measured levels of main-group defects in bulk crystals, placed in the middle of such stacks' channels, HSE06 gave a value for 43, and was 0.13 eV off on average (7% of the gap). That missed our marks, but beat predicting no change between like cases. Against 24 measured levels of transition metals placed likewise, HSE06 was 0.18 eV off on average (13% of the gap). That passed our check. Against 9 measured levels in insulators, which are less surely assigned, HSE06 gave a value for 7, and was 0.54 eV off on average (8% of the insulator's calculated gap), mostly too low. That missed our marks, but beat predicting no change between like cases. Against 36 measured valence offsets at insulators, HSE06 was 0.73 eV off on average (36% of their size), mostly too low. That missed our marks, but beat predicting no change between like cases. HSE06's isotropic hyperfine couplings were a median of 22% from 9 measured ones. That missed our marks, but beat predicting no change between like cases."], "members": [{"member": "5.2 Å into the amorphous SiO₂ from interface 2, GaN(1-100) under SiO₂ (at Si176, which was bonded to four O)", "HSE06": 0.48, "HISS": 0.92, "TASK": -0.34}, {"member": "2.8 Å into the amorphous SiO₂ from interface 2, GaN(1-100) under SiO₂ (at Si184, which was bonded to four O)", "note": "In HSE06 these atoms have left their sites in the clean stack, by up to 1.9 Å: in charge +3, +2 and +1, O233. The energies and levels of such a charge include that rearrangement. In HSE06's charge +2 the stack's own anions have bonded to each other (O233–O257), which takes two holes. A level that makes such a bond may be the stack's own, and the search reaches it beside only some defects. A cell of twice the area moves HSE06's energy of charge +3 by +0.44 eV and +2 by +0.21 eV, so the values aren't converged to better than that.", "HSE06": 1.05, "HISS": 1.47, "TASK": 0.45, "r²SCAN": 0.5}, {"member": "1.3 Å into the amorphous SiO₂ from interface 2, GaN(1-100) under SiO₂ (at Si192, which was bonded to three O and one N)", "note": "In HSE06 these atoms have left their sites in the clean stack, by up to 1.8 Å: in charge +1, O229. The energies and levels of such a charge include that rearrangement. In HSE06's charge +1 the stack's own anions have bonded to each other (N14–O229), which takes two holes. A level that makes such a bond may be the stack's own, and the search reaches it beside only some defects.", "HSE06": 0.88, "HISS": 1.25, "TASK": 0.29, "r²SCAN": 0.38}, {"member": "1.0 Å into the amorphous SiO₂ from interface 2, GaN(1-100) under SiO₂ (at Si195, which was bonded to three O and one N)", "note": "In HSE06's charge +1 the stack's own anions have bonded to each other (O206–O210), which takes two holes. A level that makes such a bond may be the stack's own, and the search reaches it beside only some defects.", "HSE06": 1.14, "HISS": 1.49, "TASK": 0.56, "r²SCAN": 0.65}], "agreement": {"margin": 0.05, "HISS against HSE06": {"on_each_member's_sign": {"agree": 4, "disagree": 0}, "on_each_pair's_order": {"agree": 5, "disagree": 0, "too_close_to_tell": 1}, "mean_difference": 0.395, "mean_absolute_difference_as_percent_of_the_mean_size": 44.5, "mean_absolute_difference_in_changes_between_members_as_percent_of_their_mean_size": 14.9}, "TASK against HSE06": {"on_each_member's_sign": {"agree": 3, "disagree": 1}, "on_each_pair's_order": {"agree": 6, "disagree": 0}, "mean_difference": -0.647, "mean_absolute_difference_as_percent_of_the_mean_size": 73.0, "mean_absolute_difference_in_changes_between_members_as_percent_of_their_mean_size": 34.0}, "r²SCAN against HSE06": {"on_each_member's_sign": {"agree": 3, "disagree": 0}, "on_each_pair's_order": {"agree": 3, "disagree": 0}, "mean_difference": -0.513, "mean_absolute_difference_as_percent_of_the_mean_size": 50.2, "mean_absolute_difference_in_changes_between_members_as_percent_of_their_mean_size": 23.1}}}, {"quantity": "the formation energy of charge 0, in eV, with atoms exchanged with their elements", "methods_and_checks": ["Plane-wave PAW DFT, with waves that fade out about a cutoff of 510 eV and end at 561, the one k-point (¼, ¼, ¼) and 0.01 eV of Gaussian smearing. The meta-GGA r²SCAN and the screened hybrid HSE06 each relaxed all the atoms, at a fixed lattice. Each cell is a periodic stack of 200 to 350 atoms or so, and a charge's images are corrected for in a model of layered dielectrics. Each charge has the lowest form that a search found near that site with the charge kept at the defect. Where a level lies outside the stack's gap, one of its charges is only metastable, and may lie several eV over a form that gives its carrier to the bands. A layer's band edges are calculated apart, in the same functional on a k-mesh, and lined up by the potential at its inner atoms. They are the bulk material's, and lack a thin layer's confinement, though a monolayer's are those of the lone sheet. A crystal's have r²SCAN's shift from spin–orbit coupling, which nothing else has, and a glass's lie in the tails of its bands. Against 10 measured levels of dangling bonds at Si and SiC under SiO₂, HSE06 was 0.58 eV off on average (28% of the gap). That failed our check, as it did no better between like cases than predicting no change. On Si its +1/0 levels were on average 0.31 eV too low (28%), and its 0/−1 levels 0.13 eV too high (12%). On SiC those of a C adatom over a second-layer C, which may not be the measured centre, were 2.01 eV too high (62%). On the hollow site, which was tried afterwards, its +1/0 level was 0.43 eV too low (13%), and its 0/−1 level 0.92 eV too high (28%). Against 46 measured levels of main-group defects in bulk crystals, placed in the middle of such stacks' channels, HSE06 gave a value for 43, and was 0.13 eV off on average (7% of the gap). That missed our marks, but beat predicting no change between like cases. Against 24 measured levels of transition metals placed likewise, HSE06 was 0.18 eV off on average (13% of the gap). That passed our check. Against 9 measured levels in insulators, which are less surely assigned, HSE06 gave a value for 7, and was 0.54 eV off on average (8% of the insulator's calculated gap), mostly too low. That missed our marks, but beat predicting no change between like cases. Against 36 measured valence offsets at insulators, HSE06 was 0.73 eV off on average (36% of their size), mostly too low. That missed our marks, but beat predicting no change between like cases. HSE06's isotropic hyperfine couplings were a median of 22% from 9 measured ones. That missed our marks, but beat predicting no change between like cases."], "members": [{"member": "5.2 Å into the amorphous SiO₂ from interface 2, GaN(1-100) under SiO₂ (at Si176, which was bonded to four O)", "HSE06": 5.95, "HISS": 6.15}, {"member": "2.8 Å into the amorphous SiO₂ from interface 2, GaN(1-100) under SiO₂ (at Si184, which was bonded to four O)", "note": "In HSE06 these atoms have left their sites in the clean stack, by up to 1.9 Å: in charge +3, +2 and +1, O233. The energies and levels of such a charge include that rearrangement. In HSE06's charge +2 the stack's own anions have bonded to each other (O233–O257), which takes two holes. A level that makes such a bond may be the stack's own, and the search reaches it beside only some defects. A cell of twice the area moves HSE06's energy of charge +3 by +0.44 eV and +2 by +0.21 eV, so the values aren't converged to better than that.", "HSE06": 5.4, "HISS": 5.56, "r²SCAN": 5.33}, {"member": "1.3 Å into the amorphous SiO₂ from interface 2, GaN(1-100) under SiO₂ (at Si192, which was bonded to three O and one N)", "note": "In HSE06 these atoms have left their sites in the clean stack, by up to 1.8 Å: in charge +1, O229. The energies and levels of such a charge include that rearrangement. In HSE06's charge +1 the stack's own anions have bonded to each other (N14–O229), which takes two holes. A level that makes such a bond may be the stack's own, and the search reaches it beside only some defects.", "HSE06": 4.85, "HISS": 4.98, "r²SCAN": 4.73}, {"member": "1.0 Å into the amorphous SiO₂ from interface 2, GaN(1-100) under SiO₂ (at Si195, which was bonded to three O and one N)", "note": "In HSE06's charge +1 the stack's own anions have bonded to each other (O206–O210), which takes two holes. A level that makes such a bond may be the stack's own, and the search reaches it beside only some defects.", "HSE06": 5.06, "HISS": 5.29, "r²SCAN": 4.92}], "agreement": {"margin": 0.05, "all methods": {"on_each_member's_sign": {"agree": 4, "disagree": 0}, "on_each_pair's_order": {"agree": 6, "disagree": 0}}, "HISS against HSE06": {"on_each_member's_sign": {"agree": 4, "disagree": 0}, "on_each_pair's_order": {"agree": 6, "disagree": 0}, "mean_difference": 0.18, "mean_absolute_difference_as_percent_of_the_mean_size": 3.4, "mean_absolute_difference_in_changes_between_members_as_percent_of_their_mean_size": 9.3}, "r²SCAN against HSE06": {"on_each_member's_sign": {"agree": 3, "disagree": 0}, "on_each_pair's_order": {"agree": 3, "disagree": 0}, "mean_difference": -0.11, "mean_absolute_difference_as_percent_of_the_mean_size": 2.2, "mean_absolute_difference_in_changes_between_members_as_percent_of_their_mean_size": 12.7}}}, {"quantity": "the formation energy of charge −1, in eV, with atoms exchanged with their elements and the Fermi level at the valence edge of GaN", "methods_and_checks": ["Plane-wave PAW DFT, with waves that fade out about a cutoff of 510 eV and end at 561, the one k-point (¼, ¼, ¼) and 0.01 eV of Gaussian smearing. The meta-GGA r²SCAN and the screened hybrid HSE06 each relaxed all the atoms, at a fixed lattice. Each cell is a periodic stack of 200 to 350 atoms or so, and a charge's images are corrected for in a model of layered dielectrics. Each charge has the lowest form that a search found near that site with the charge kept at the defect. Where a level lies outside the stack's gap, one of its charges is only metastable, and may lie several eV over a form that gives its carrier to the bands. A layer's band edges are calculated apart, in the same functional on a k-mesh, and lined up by the potential at its inner atoms. They are the bulk material's, and lack a thin layer's confinement, though a monolayer's are those of the lone sheet. A crystal's have r²SCAN's shift from spin–orbit coupling, which nothing else has, and a glass's lie in the tails of its bands. Against 10 measured levels of dangling bonds at Si and SiC under SiO₂, HSE06 was 0.58 eV off on average (28% of the gap). That failed our check, as it did no better between like cases than predicting no change. On Si its +1/0 levels were on average 0.31 eV too low (28%), and its 0/−1 levels 0.13 eV too high (12%). On SiC those of a C adatom over a second-layer C, which may not be the measured centre, were 2.01 eV too high (62%). On the hollow site, which was tried afterwards, its +1/0 level was 0.43 eV too low (13%), and its 0/−1 level 0.92 eV too high (28%). Against 46 measured levels of main-group defects in bulk crystals, placed in the middle of such stacks' channels, HSE06 gave a value for 43, and was 0.13 eV off on average (7% of the gap). That missed our marks, but beat predicting no change between like cases. Against 24 measured levels of transition metals placed likewise, HSE06 was 0.18 eV off on average (13% of the gap). That passed our check. Against 9 measured levels in insulators, which are less surely assigned, HSE06 gave a value for 7, and was 0.54 eV off on average (8% of the insulator's calculated gap), mostly too low. That missed our marks, but beat predicting no change between like cases. Against 36 measured valence offsets at insulators, HSE06 was 0.73 eV off on average (36% of their size), mostly too low. That missed our marks, but beat predicting no change between like cases. HSE06's isotropic hyperfine couplings were a median of 22% from 9 measured ones. That missed our marks, but beat predicting no change between like cases."], "members": [{"member": "5.2 Å into the amorphous SiO₂ from interface 2, GaN(1-100) under SiO₂ (at Si176, which was bonded to four O)", "HSE06": 6.43, "HISS": 7.07, "r²SCAN": 5.83}, {"member": "2.8 Å into the amorphous SiO₂ from interface 2, GaN(1-100) under SiO₂ (at Si184, which was bonded to four O)", "note": "In HSE06 these atoms have left their sites in the clean stack, by up to 1.9 Å: in charge +3, +2 and +1, O233. The energies and levels of such a charge include that rearrangement. In HSE06's charge +2 the stack's own anions have bonded to each other (O233–O257), which takes two holes. A level that makes such a bond may be the stack's own, and the search reaches it beside only some defects. A cell of twice the area moves HSE06's energy of charge +3 by +0.44 eV and +2 by +0.21 eV, so the values aren't converged to better than that.", "HSE06": 6.45, "HISS": 7.04, "r²SCAN": 5.83}, {"member": "1.3 Å into the amorphous SiO₂ from interface 2, GaN(1-100) under SiO₂ (at Si192, which was bonded to three O and one N)", "note": "In HSE06 these atoms have left their sites in the clean stack, by up to 1.8 Å: in charge +1, O229. The energies and levels of such a charge include that rearrangement. In HSE06's charge +1 the stack's own anions have bonded to each other (N14–O229), which takes two holes. A level that makes such a bond may be the stack's own, and the search reaches it beside only some defects.", "HSE06": 5.73, "HISS": 6.23, "r²SCAN": 5.11}, {"member": "1.0 Å into the amorphous SiO₂ from interface 2, GaN(1-100) under SiO₂ (at Si195, which was bonded to three O and one N)", "note": "In HSE06's charge +1 the stack's own anions have bonded to each other (O206–O210), which takes two holes. A level that makes such a bond may be the stack's own, and the search reaches it beside only some defects.", "HSE06": 6.21, "HISS": 6.78, "r²SCAN": 5.57}], "agreement": {"margin": 0.05, "all methods": {"on_each_member's_sign": {"agree": 4, "disagree": 0}, "on_each_pair's_order": {"agree": 5, "disagree": 0, "too_close_to_tell": 1}}, "HISS against HSE06": {"on_each_member's_sign": {"agree": 4, "disagree": 0}, "on_each_pair's_order": {"agree": 5, "disagree": 0, "too_close_to_tell": 1}, "mean_difference": 0.575, "mean_absolute_difference_as_percent_of_the_mean_size": 9.3, "mean_absolute_difference_in_changes_between_members_as_percent_of_their_mean_size": 18.5}, "r²SCAN against HSE06": {"on_each_member's_sign": {"agree": 4, "disagree": 0}, "on_each_pair's_order": {"agree": 5, "disagree": 0, "too_close_to_tell": 1}, "mean_difference": -0.62, "mean_absolute_difference_as_percent_of_the_mean_size": 10.0, "mean_absolute_difference_in_changes_between_members_as_percent_of_their_mean_size": 5.0}}}, {"quantity": "the level +1/0, in eV over the valence edge of GaN", "methods_and_checks": ["Plane-wave PAW DFT, with waves that fade out about a cutoff of 510 eV and end at 561, the one k-point (¼, ¼, ¼) and 0.01 eV of Gaussian smearing. The meta-GGA r²SCAN and the screened hybrid HSE06 each relaxed all the atoms, at a fixed lattice. Each cell is a periodic stack of 200 to 350 atoms or so, and a charge's images are corrected for in a model of layered dielectrics. Each charge has the lowest form that a search found near that site with the charge kept at the defect. Where a level lies outside the stack's gap, one of its charges is only metastable, and may lie several eV over a form that gives its carrier to the bands. A layer's band edges are calculated apart, in the same functional on a k-mesh, and lined up by the potential at its inner atoms. They are the bulk material's, and lack a thin layer's confinement, though a monolayer's are those of the lone sheet. A crystal's have r²SCAN's shift from spin–orbit coupling, which nothing else has, and a glass's lie in the tails of its bands. Against 10 measured levels of dangling bonds at Si and SiC under SiO₂, HSE06 was 0.58 eV off on average (28% of the gap). That failed our check, as it did no better between like cases than predicting no change. On Si its +1/0 levels were on average 0.31 eV too low (28%), and its 0/−1 levels 0.13 eV too high (12%). On SiC those of a C adatom over a second-layer C, which may not be the measured centre, were 2.01 eV too high (62%). On the hollow site, which was tried afterwards, its +1/0 level was 0.43 eV too low (13%), and its 0/−1 level 0.92 eV too high (28%). Against 46 measured levels of main-group defects in bulk crystals, placed in the middle of such stacks' channels, HSE06 gave a value for 43, and was 0.13 eV off on average (7% of the gap). That missed our marks, but beat predicting no change between like cases. Against 24 measured levels of transition metals placed likewise, HSE06 was 0.18 eV off on average (13% of the gap). That passed our check. Against 9 measured levels in insulators, which are less surely assigned, HSE06 gave a value for 7, and was 0.54 eV off on average (8% of the insulator's calculated gap), mostly too low. That missed our marks, but beat predicting no change between like cases. Against 36 measured valence offsets at insulators, HSE06 was 0.73 eV off on average (36% of their size), mostly too low. That missed our marks, but beat predicting no change between like cases. HSE06's isotropic hyperfine couplings were a median of 22% from 9 measured ones. That missed our marks, but beat predicting no change between like cases."], "members": [{"member": "2.8 Å into the amorphous SiO₂ from interface 2, GaN(1-100) under SiO₂ (at Si184, which was bonded to four O)", "note": "In HSE06 these two charges are never the lowest together. In HSE06 these atoms have left their sites in the clean stack, by up to 1.9 Å: in charge +3, +2 and +1, O233. The energies and levels of such a charge include that rearrangement. In HSE06's charge +2 the stack's own anions have bonded to each other (O233–O257), which takes two holes. A level that makes such a bond may be the stack's own, and the search reaches it beside only some defects. A cell of twice the area moves HSE06's energy of charge +3 by +0.44 eV and +2 by +0.21 eV, so the values aren't converged to better than that.", "HSE06": -0.56, "HISS": -0.5, "TASK": -1.35, "r²SCAN": -1.24}, {"member": "1.3 Å into the amorphous SiO₂ from interface 2, GaN(1-100) under SiO₂ (at Si192, which was bonded to three O and one N)", "note": "In HSE06 these atoms have left their sites in the clean stack, by up to 1.8 Å: in charge +1, O229. The energies and levels of such a charge include that rearrangement. In HSE06's charge +1 the stack's own anions have bonded to each other (N14–O229), which takes two holes. A level that makes such a bond may be the stack's own, and the search reaches it beside only some defects.", "HSE06": 0.81, "HISS": 1.12, "TASK": 0.06, "r²SCAN": -0.01}, {"member": "1.0 Å into the amorphous SiO₂ from interface 2, GaN(1-100) under SiO₂ (at Si195, which was bonded to three O and one N)", "note": "In HSE06's charge +1 the stack's own anions have bonded to each other (O206–O210), which takes two holes. A level that makes such a bond may be the stack's own, and the search reaches it beside only some defects.", "HSE06": 0.58, "HISS": 0.81, "TASK": -0.29, "r²SCAN": -0.2}], "agreement": {"margin": 0.05, "HISS against HSE06": {"on_each_member's_sign": {"agree": 3, "disagree": 0}, "on_each_pair's_order": {"agree": 3, "disagree": 0}, "mean_difference": 0.2, "mean_absolute_difference_as_percent_of_the_mean_size": 30.8, "mean_absolute_difference_in_changes_between_members_as_percent_of_their_mean_size": 18.2}, "TASK against HSE06": {"on_each_member's_sign": {"agree": 2, "disagree": 1}, "on_each_pair's_order": {"agree": 3, "disagree": 0}, "mean_difference": -0.803, "mean_absolute_difference_as_percent_of_the_mean_size": 123.6, "mean_absolute_difference_in_changes_between_members_as_percent_of_their_mean_size": 8.8}, "r²SCAN against HSE06": {"on_each_member's_sign": {"agree": 1, "disagree": 1, "too_close_to_tell": 1}, "on_each_pair's_order": {"agree": 3, "disagree": 0}, "mean_difference": -0.76, "mean_absolute_difference_as_percent_of_the_mean_size": 116.9, "mean_absolute_difference_in_changes_between_members_as_percent_of_their_mean_size": 10.2}}}, {"quantity": "the formation energy of charge +1, in eV, with atoms exchanged with their elements and the Fermi level at the valence edge of GaN", "methods_and_checks": ["Plane-wave PAW DFT, with waves that fade out about a cutoff of 510 eV and end at 561, the one k-point (¼, ¼, ¼) and 0.01 eV of Gaussian smearing. The meta-GGA r²SCAN and the screened hybrid HSE06 each relaxed all the atoms, at a fixed lattice. Each cell is a periodic stack of 200 to 350 atoms or so, and a charge's images are corrected for in a model of layered dielectrics. Each charge has the lowest form that a search found near that site with the charge kept at the defect. Where a level lies outside the stack's gap, one of its charges is only metastable, and may lie several eV over a form that gives its carrier to the bands. A layer's band edges are calculated apart, in the same functional on a k-mesh, and lined up by the potential at its inner atoms. They are the bulk material's, and lack a thin layer's confinement, though a monolayer's are those of the lone sheet. A crystal's have r²SCAN's shift from spin–orbit coupling, which nothing else has, and a glass's lie in the tails of its bands. Against 10 measured levels of dangling bonds at Si and SiC under SiO₂, HSE06 was 0.58 eV off on average (28% of the gap). That failed our check, as it did no better between like cases than predicting no change. On Si its +1/0 levels were on average 0.31 eV too low (28%), and its 0/−1 levels 0.13 eV too high (12%). On SiC those of a C adatom over a second-layer C, which may not be the measured centre, were 2.01 eV too high (62%). On the hollow site, which was tried afterwards, its +1/0 level was 0.43 eV too low (13%), and its 0/−1 level 0.92 eV too high (28%). Against 46 measured levels of main-group defects in bulk crystals, placed in the middle of such stacks' channels, HSE06 gave a value for 43, and was 0.13 eV off on average (7% of the gap). That missed our marks, but beat predicting no change between like cases. Against 24 measured levels of transition metals placed likewise, HSE06 was 0.18 eV off on average (13% of the gap). That passed our check. Against 9 measured levels in insulators, which are less surely assigned, HSE06 gave a value for 7, and was 0.54 eV off on average (8% of the insulator's calculated gap), mostly too low. That missed our marks, but beat predicting no change between like cases. Against 36 measured valence offsets at insulators, HSE06 was 0.73 eV off on average (36% of their size), mostly too low. That missed our marks, but beat predicting no change between like cases. HSE06's isotropic hyperfine couplings were a median of 22% from 9 measured ones. That missed our marks, but beat predicting no change between like cases."], "members": [{"member": "2.8 Å into the amorphous SiO₂ from interface 2, GaN(1-100) under SiO₂ (at Si184, which was bonded to four O)", "note": "In HSE06 these atoms have left their sites in the clean stack, by up to 1.9 Å: in charge +3, +2 and +1, O233. The energies and levels of such a charge include that rearrangement. In HSE06's charge +2 the stack's own anions have bonded to each other (O233–O257), which takes two holes. A level that makes such a bond may be the stack's own, and the search reaches it beside only some defects. A cell of twice the area moves HSE06's energy of charge +3 by +0.44 eV and +2 by +0.21 eV, so the values aren't converged to better than that.", "HSE06": 5.96, "HISS": 6.06, "r²SCAN": 6.57}, {"member": "1.3 Å into the amorphous SiO₂ from interface 2, GaN(1-100) under SiO₂ (at Si192, which was bonded to three O and one N)", "note": "In HSE06 these atoms have left their sites in the clean stack, by up to 1.8 Å: in charge +1, O229. The energies and levels of such a charge include that rearrangement. In HSE06's charge +1 the stack's own anions have bonded to each other (N14–O229), which takes two holes. A level that makes such a bond may be the stack's own, and the search reaches it beside only some defects.", "HSE06": 4.04, "HISS": 3.86, "r²SCAN": 4.74}, {"member": "1.0 Å into the amorphous SiO₂ from interface 2, GaN(1-100) under SiO₂ (at Si195, which was bonded to three O and one N)", "note": "In HSE06's charge +1 the stack's own anions have bonded to each other (O206–O210), which takes two holes. A level that makes such a bond may be the stack's own, and the search reaches it beside only some defects.", "HSE06": 4.48, "HISS": 4.48, "r²SCAN": 5.12}], "agreement": {"margin": 0.05, "all methods": {"on_each_member's_sign": {"agree": 3, "disagree": 0}, "on_each_pair's_order": {"agree": 3, "disagree": 0}}, "HISS against HSE06": {"on_each_member's_sign": {"agree": 3, "disagree": 0}, "on_each_pair's_order": {"agree": 3, "disagree": 0}, "mean_difference": -0.0267, "mean_absolute_difference_as_percent_of_the_mean_size": 1.9, "mean_absolute_difference_in_changes_between_members_as_percent_of_their_mean_size": 14.6}, "r²SCAN against HSE06": {"on_each_member's_sign": {"agree": 3, "disagree": 0}, "on_each_pair's_order": {"agree": 3, "disagree": 0}, "mean_difference": 0.65, "mean_absolute_difference_as_percent_of_the_mean_size": 13.5, "mean_absolute_difference_in_changes_between_members_as_percent_of_their_mean_size": 4.7}}}]}